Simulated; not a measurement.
{"formula": "YNi4Zn2", "space_group": "I4/mmm", "property": "relaxed structure and formation energy", "method": {"name": "r²SCAN", "program": "dft", "known_error": "On alloys and other crystals with few anions or none in our tests, it missed measured formation enthalpies by 0.05 eV per atom and volumes by 1.5% on average. Its competing phases and elements may have used any of our builds. Put on one zero, their energies agreed within 0.13 meV per atom in nine of ten, but about one magnetic run in fifty ended in another state."}, "notes": ["A learned potential took the relaxation's first steps, and DFT finished it. No distortion of lower symmetry was looked for, except any that an order of spins or orbitals brings, so the crystal may be unstable against one.", "The hull is built from a list of measured and predicted phases of these elements, in the same method. Most of those were relaxed by a learned potential and then loosely by DFT, which in a few left the potential's cell as it was.", "In our tests the cohesive energies of 22 transition metals missed by 0.4 eV per atom on average, and a compound carries its elements' errors in proportion.", "The states at the Fermi level are averaged over about 0.1 eV.", "The formation energy is relative to hcp Y (ferromagnetic in r²SCAN, unlike the real metal; the moments lower that metal by about 40 meV per Y atom), ferromagnetic fcc Ni and hcp Zn.", "Our list of phases has no other structure of this formula, so none was compared."], "structure": {"cell": {"a": 6.189, "c": 4.918}, "sites": [["Y", "2a", 0, 0, 0], ["Ni", "8h", 0.3081, 0.3081, 0], ["Zn", "4d", 0, 0.5, 0.25]], "relaxed_in": "r²SCAN", "before_relaxation": {"source": "a calculated one from the Alexandria database", "space_group": "I4/mmm", "cell": {"a": 6.27, "c": 4.975}, "sites": [["Y", "2a", 0, 0, 0], ["Ni", "8h", 0.308, 0.308, 0], ["Zn", "4d", 0, 0.5, 0.25]]}}, "values": {"formation_energy_eV_per_atom": -0.257, "energy_above_hull_meV_per_atom": 100, "cohesive_energy_eV_per_atom": 3.93, "band_gap_eV": 0.0, "states_at_fermi_level_per_eV_per_atom": 0.66, "unenhanced_sommerfeld_coefficient_mJ_per_K2_per_mol_of_atoms": 1.55, "density_g_per_cm3": 8.01, "volume_Å3_per_atom": 13.46, "magnetic_order": "none", "dimensions_of_bonding": 3, "is_polar": false, "nearest_neighbours_Å": {"Ni–Ni": 2.38, "Zn–Zn": 2.46, "Y–Ni": 2.7}, "neighbours": {"Y": "12 Ni (4 at 2.70 and 8 at 2.98 Å)", "Ni": "4 Ni (2 at 2.38 and 2 at 2.66 Å), 4 Zn at 2.56 Å and 3 Y (1 at 2.70 and 2 at 2.98 Å)", "Zn": "2 Zn at 2.46 Å and 8 Ni at 2.56 Å"}, "shortest_distances_of_other_pairs_Å": {"Y–Zn": 3.33}, "lowest_mixture_of_other_formulas": [{"formula": "Y2Ni7Zn3", "space_group": "P2/m", "share_of_atoms": 0.857, "formation_energy_eV_per_atom": -0.374, "structure_is_by_analogy": true}, {"formula": "NiZn", "space_group": "P4/mmm", "share_of_atoms": 0.143, "formation_energy_eV_per_atom": -0.254, "structure_is_from": "the Materials Project"}], "energy_above_that_mixture_meV_per_atom": 100}, "notes_on_the_results": {"notes": ["No lower state came from starting with parallel or opposed spins."]}, "run_times": {"relaxation_and_ground_state": ["The learned potential PET-OMat, first guess at the structure, which DFT may not use (7 atoms): 7 s on 4 vCPUs (AMD EPYC).", "r²SCAN single point, 12 runs: from 7 s (7 atoms, 7×7×7 k-mesh, light settings) to 28 s (14 atoms, 160 k-points, spin-polarised, light settings) on 4 vCPUs (Intel Xeon), summing to 3.1 min.", "r²SCAN relaxation (7 atoms, 360 k-points, 5 steps): 15 s on 4 vCPUs (Intel Xeon).", "r²SCAN relaxation (7 atoms, 10×10×10 k-mesh, 4 steps): 9 s on 16 vCPUs (Intel Xeon).", "r²SCAN single point with band energies (7 atoms, 8×8×8 k-mesh, bands at 248 k-points): 34 s on 4 vCPUs (Intel Xeon).", "Together these used 19 vCPU-minutes."]}}